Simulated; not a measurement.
{"formula": "Sc2Se3", "space_group": "C2/c", "property": "band gap", "method": {"name": "HSE06, without phonons or spin–orbit coupling, but for the values that name the coupling", "program": "dft", "known_error": "In our tests on 150 semiconductors to which it gave 1 to 4 eV, HSE06 missed the measured gap by 0.3 eV on average, and was up to about 1 eV too narrow in ionic ones."}, "notes": ["The change that spin–orbit coupling makes to the gap is from HSE06 made self-consistent with it.", "In our tests on 16 gaps under 4 eV, HSE06 with the coupling was 0.2 eV narrower than measured on average, and it can be 1 eV narrower in an ionic crystal.", "Coordinates of k are in the reciprocal axes of the conventional cell."], "caution": "The crystal's structure or ground state is in some doubt; see the notes after the results.", "structure": {"cell": {"a": 6.744, "b": 11.489, "c": 6.634, "beta": 109.78}, "sites": [["Sc", "4e", 0, 0.2464, 0.25], ["Sc", "4e", 0, 0.5876, 0.25], ["Se", "4c", 0.25, 0.25, 0], ["Se", "8f", 0.2371, 0.4135, 0.5006]], "relaxed_in": "r²SCAN", "starting_structure": "a calculated one from the Alexandria database"}, "values": {"band_gap_eV": 1.38, "gap_type": "indirect", "valence_top_at": "Γ", "conduction_bottom_at": "zone-boundary point k = (0, 1, 0)", "least_direct_gap_eV": 1.62, "least_direct_gap_at": "zone-boundary point k = (0, 1, 0)", "band_gap_with_spin_orbit_eV": 1.25, "least_direct_gap_with_spin_orbit_eV": 1.61}, "measured": ["Measured on Sc2Se3 (Fddd): band gap 2.13 eV."], "ground_state": {"method": "r²SCAN", "program": "dft", "energy_above_hull_meV_per_atom": 35, "band_gap_eV": 0.93, "magnetic_order": "none"}, "notes_on_the_results": {"notes": ["The remaining notes are on the crystal's structure and ground state.", "The crystal lies 35 meV per atom above another structure of this formula, one from the Materials Project in space group Fddd."]}, "run_times": {"this_property": ["HSE06 single point with band energies, 2 runs (10 atoms): 23 s (30 k-points, bands at 5 k-points) and 37 s (4×4×4 k-mesh, bands at 2 k-points) on 16 vCPUs (AMD EPYC).", "r²SCAN+SOC single point with band energies (10 atoms, 60 k-points, with a search for the band edges over many further k-points): 22 s on 16 vCPUs (AMD EPYC).", "HSE06+SOC single point with band energies (10 atoms, 30 k-points, bands at 1 k-point): 87 s on 32 vCPUs (AMD EPYC).", "Together these used 68 vCPU-minutes."]}}